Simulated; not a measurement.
{"formula": "Ce2NCl3", "space_group": "Ibam", "property": "infrared spectrum", "method": {"name": "r²SCAN+U (U = 1 eV on Ce), from the harmonic vibrations at Γ and the Born charges, with those charges from Berry phases, and with the electronic permittivity in HSE06", "program": "dft", "known_error": "In our tests of r²SCAN on 200 measured infrared and Raman lines of 41 crystals, half of the frequencies were within 1.6% and nine in ten within 7%, soft ones worst, but no intensity was compared with a measurement; none of those tests was on a magnet."}, "notes": ["In our tests HSE06's electronic permittivity was 5% below the measured one in MnO, and 7 to 25% below PBEsol+U's in four oxides.", "By symmetry, the optical modes are 4Ag + 6B1g + 4B2g + 4B3g, seen in Raman spectra alone; 3B1u + 5B2u + 5B3u, seen in infrared spectra alone; and 2Au, seen in neither.", "Only a few kinds of bond are examined in naming a mode's motion, so it may also stretch others.", "The lines are at their harmonic, transverse frequencies. Stability away from Γ wasn't calculated. Intensities are areas, averaged over directions and for a mole of the formula as it's written. A relative one has the largest as 100, and is null where symmetry forbids the line. Brackets give the direction of the field that is absorbed. Only the main shares of the kinetic energy are given.", "The remaining notes are on the crystal's structure and ground state.", "In our tests on UO₂, CeO₂ and CeF₃, the gap in r²SCAN+U was about 1 to 3 eV too narrow (against the measured gaps in Chen and Kaltsoyannis, J. Phys. Chem. C 126, 11426, 2022; Lukens et al., Chemical Science, 2023; and Itoh et al., Journal of Luminescence, 2009).", "r²SCAN+U can choose the wrong magnetic order, or give one to a crystal that really has none."], "caution": "Some of these results are doubtful; see the notes after them.", "structure": {"cell": {"a": 6.892, "b": 13.721, "c": 6.112}, "sites": [["Ce", "8j", 0.1756, 0.0935, 0], ["N", "4a", 0, 0, 0.25], ["Cl", "4b", 0.5, 0, 0.25], ["Cl", "8j", 0.1851, 0.8021, 0]], "relaxed_in": "r²SCAN+U (U = 1 eV on Ce)", "starting_structure": "a measured one from the Crystallography Open Database"}, "values": {"infrared_active_lines": 13, "strongest_line_cm-1": 343, "its_intensity_km_per_mol": 1680, "total_intensity_km_per_mol": 3904, "highest_polar_longitudinal_frequency_cm-1": 555, "lines": [{"frequency_cm-1": 13, "symmetry": "B1u (∥ c)", "relative_intensity": 11, "raman_active": false, "kinetic_energy": "Cl 83%, Ce 17%"}, {"frequency_cm-1": 63, "symmetry": "Au", "relative_intensity": null, "raman_active": false, "kinetic_energy": "Cl 97%"}, {"frequency_cm-1": 64, "symmetry": "B2g", "relative_intensity": null, "raman_active": true, "kinetic_energy": "Cl 72%, Ce 28%"}, {"frequency_cm-1": 72, "symmetry": "B3u (∥ a)", "relative_intensity": 0, "raman_active": false, "kinetic_energy": "Cl 64%, Ce 33%"}, {"frequency_cm-1": 76, "symmetry": "B1g", "relative_intensity": null, "raman_active": true, "kinetic_energy": "Ce 91%"}, {"frequency_cm-1": 86, "symmetry": "B3g", "relative_intensity": null, "raman_active": true, "kinetic_energy": "Ce 92%"}, {"frequency_cm-1": 92, "symmetry": "Ag", "relative_intensity": null, "raman_active": true, "kinetic_energy": "Cl 97%"}, {"frequency_cm-1": 105, "symmetry": "B2g", "relative_intensity": null, "raman_active": true, "kinetic_energy": "Ce 64%, Cl 36%"}, {"frequency_cm-1": 107, "symmetry": "B1g", "relative_intensity": null, "raman_active": true, "kinetic_energy": "Cl 88%"}, {"frequency_cm-1": 110, "symmetry": "B2u (∥ b)", "relative_intensity": 0, "raman_active": false, "kinetic_energy": "Ce 59%, Cl 39%"}, {"frequency_cm-1": 123, "symmetry": "B2u (∥ b)", "relative_intensity": 5, "raman_active": false, "kinetic_energy": "Cl 77%, Ce 23%"}, {"frequency_cm-1": 128, "symmetry": "B1u (∥ c)", "relative_intensity": 4, "raman_active": false, "kinetic_energy": "Cl 91%"}, {"frequency_cm-1": 132, "symmetry": "B3u (∥ a)", "relative_intensity": 0, "raman_active": false, "kinetic_energy": "Ce 72%, Cl 28%"}, {"frequency_cm-1": 135, "symmetry": "B3g", "relative_intensity": null, "raman_active": true, "kinetic_energy": "Cl 93%"}, {"frequency_cm-1": 146, "symmetry": "Ag", "relative_intensity": null, "raman_active": true, "kinetic_energy": "Ce 91%"}, {"frequency_cm-1": 147, "symmetry": "B2u (∥ b)", "relative_intensity": 3, "raman_active": false, "kinetic_energy": "Cl 69%, Ce 30%"}, {"frequency_cm-1": 152, "symmetry": "B3g", "relative_intensity": null, "raman_active": true, "kinetic_energy": "Cl 96%"}, {"frequency_cm-1": 154, "symmetry": "B2g", "relative_intensity": null, "raman_active": true, "kinetic_energy": "Cl 92%"}, {"frequency_cm-1": 175, "symmetry": "Au", "relative_intensity": null, "raman_active": false, "kinetic_energy": "Ce 97%"}, {"frequency_cm-1": 175, "symmetry": "B1g", "relative_intensity": null, "raman_active": true, "kinetic_energy": "Ce 88%"}, {"frequency_cm-1": 187, "symmetry": "B3u (∥ a)", "relative_intensity": 24, "raman_active": false, "kinetic_energy": "Cl 80%, Ce 19%"}, {"frequency_cm-1": 198, "symmetry": "B3u (∥ a)", "relative_intensity": 2, "raman_active": false, "kinetic_energy": "Cl 97%"}, {"frequency_cm-1": 203, "symmetry": "B2u (∥ b)", "relative_intensity": 19, "raman_active": false, "kinetic_energy": "Cl 83%, Ce 15%"}, {"frequency_cm-1": 207, "symmetry": "Ag", "relative_intensity": null, "raman_active": true, "kinetic_energy": "Ce 96%"}, {"frequency_cm-1": 218, "symmetry": "B1g", "relative_intensity": null, "raman_active": true, "kinetic_energy": "Cl 91%"}, {"frequency_cm-1": 219, "symmetry": "Ag", "relative_intensity": null, "raman_active": true, "kinetic_energy": "Cl 89%"}, {"frequency_cm-1": 298, "symmetry": "B1g", "relative_intensity": null, "raman_active": true, "kinetic_energy": "Cl 99%"}, {"frequency_cm-1": 343, "symmetry": "B1u (∥ c)", "relative_intensity": 100, "raman_active": false, "kinetic_energy": "N 96%", "motion": "stretches Ce–N"}, {"frequency_cm-1": 344, "symmetry": "B3g", "relative_intensity": null, "raman_active": true, "kinetic_energy": "N 97%", "motion": "stretches Ce–N"}, {"frequency_cm-1": 366, "symmetry": "B2g", "relative_intensity": null, "raman_active": true, "kinetic_energy": "N 99%", "motion": "stretches Ce–N"}, {"frequency_cm-1": 469, "symmetry": "B3u (∥ a)", "relative_intensity": 30, "raman_active": false, "kinetic_energy": "N 93%", "motion": "stretches Ce–N"}, {"frequency_cm-1": 498, "symmetry": "B2u (∥ b)", "relative_intensity": 34, "raman_active": false, "kinetic_energy": "N 93%", "motion": "stretches Ce–N"}, {"frequency_cm-1": 565, "symmetry": "B1g", "relative_intensity": null, "raman_active": true, "kinetic_energy": "N 98%", "motion": "stretches Ce–N"}]}, "ground_state": {"method": "r²SCAN+U", "program": "dft", "energy_above_hull_meV_per_atom": 0, "magnetic_order": "antiferromagnetic", "kind_of_order_is_decided_in_this_method": false}, "notes_on_the_results": {"notes": ["The Born charges, as means over directions and each element's atoms, are 3.87 for Ce, −3.49 for N and −1.41 for Cl. A line's dipole needn't follow from the mean Born charges, since their principal values run from −4.70 to −2.79 for N and from −2.18 to −0.79 for Cl.", "The polar mode at 13 cm⁻¹ is so soft that a small error in the forces would move it far.", "The lowest vibration at Γ, at 13 cm⁻¹, is too near zero to tell whether the crystal would distort.", "The remaining notes are on the crystal's structure and ground state.", "The magnetic order is undecided, since the lowest states are too close to rank with confidence.", "The gap depends on the order: in r²SCAN+U and on the same k-points, another state, with a net moment of 1.0 μB per formula unit, has a gap that is 0.13 eV narrower."]}, "run_times": {"this_property": ["r²SCAN+U finite-difference Γ-point phonons with their ground state (12 atoms, 48 k-points, spin-polarised): 11 min on 16 vCPUs (AMD EPYC).", "r²SCAN+U single point with Berry-phase polarisation (12 atoms, 5×5×5 k-mesh, spin-polarised): 3.2 min on 4 vCPUs (AMD EPYC).", "r²SCAN+U single point with Berry-phase polarisation, 12 runs (12 atoms, 5×5×5 k-mesh, spin-polarised): 78 s to 2.7 min each on 16 vCPUs (AMD EPYC), summing to 26 min.", "HSE06 single point (12 atoms, 16 k-points, spin-polarised): 4.2 min on 16 vCPUs (AMD EPYC).", "HSE06 DFPT permittivity and Born charges with their ground state (12 atoms, 16 k-points, spin-polarised): 18 min on 32 vCPUs (AMD EPYC).", "Together these used 21 vCPU-hours."]}}